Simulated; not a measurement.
{"formula": "Li3LaI6", "space_group": "C2", "property": "band gap", "method": {"name": "HSE06, without phonons or spin–orbit coupling, but for the values that name the coupling", "program": "dft"}, "notes": ["The change that spin–orbit coupling makes to the gap is from HSE06 made self-consistent with it.", "Coordinates of k are in the reciprocal axes of the conventional cell."], "structure": {"cell": {"a": 7.498, "b": 13.097, "c": 7.444, "beta": 109.73}, "sites": [["Li", "2a", 0, 0, 0], ["Li", "2a", 0, 0.3433, 0], ["Li", "2b", 0, 0.5095, 0.5], ["La", "2a", 0, 0.6691, 0], ["I", "4c", 0.2367, 0.1622, 0.2532], ["I", "4c", 0.2493, 0.4942, 0.2576], ["I", "4c", 0.2408, 0.3433, 0.7541]], "relaxed_in": "r²SCAN+rVV10", "starting_structure": "a calculated one, made by putting other elements into a structure from the Materials Project or the Crystallography Open Database and relaxing it with the learned potential PET-OMat"}, "values": {"band_gap_eV": 4.05, "gap_type": "indirect", "valence_top_at": "Γ", "conduction_bottom_at": "zone-boundary point k = (0.5, 0.5, −0.5)", "least_direct_gap_eV": 4.12, "least_direct_gap_at": "zone-boundary point k = (0, 1, 0)", "band_gap_with_spin_orbit_eV": 3.7, "least_direct_gap_with_spin_orbit_eV": 3.96}, "ground_state": {"method": "r²SCAN+rVV10", "program": "dft", "energy_above_hull_meV_per_atom": 34, "band_gap_eV": 3.51, "band_gap_with_spin_orbit_eV": 3.15, "magnetic_order": "none"}, "notes_on_the_results": {"on_the_method": {"known_error": "In our tests on ten ionic halides to which it gave 4 to 6 eV, HSE06 was 1.1 to 2.6 eV narrower than the measured band gap."}}, "run_times": {"this_property": ["HSE06 single point with band energies, 2 runs (10 atoms): 22 s (18 k-points, bands at 3 k-points) and 29 s (3×3×3 k-mesh, bands at 7 k-points) on 16 vCPUs (Intel Xeon).", "HSE06+SOC single point with band energies (10 atoms, 18 k-points, bands at 3 k-points): 4.1 min on 16 vCPUs (Intel Xeon).", "Together these used 80 vCPU-minutes."]}}